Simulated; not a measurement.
{"formula": "Fe13Si3", "space_group": "Amm2", "property": "electric field gradients and quadrupole couplings", "method": {"name": "r²SCAN", "program": "dft", "known_error": "In our tests on 74 crystals, none a known magnet or with a U, 83 quadrupole couplings lay typically 10% from the measured ones, but small ones can be far off, and in four salts with nearly degenerate d orbitals Fe's Mössbauer splittings were mostly 1.6 to 3 times too large."}, "notes": ["The gradients are for atoms at rest. Vzz is the tensor's principal value of largest size. A site's number counts its element's sites in the structure's order.", "The gradients are those of the magnetic state, whose order, uneven filling of the orbitals or slight distortion can give a site a gradient or an asymmetry that the structure's symmetry forbids. Where it makes a site's atoms differ, the largest is given.", "The remaining notes are on the crystal's structure and ground state.", "r²SCAN puts the magnetic metals Cr, Fe and Co too low in energy beside many of their compounds, so one that has been made can seem unstable, most of all where that element is among its competing phases.", "r²SCAN can give a metal moments that are too large, or that the real one lacks, and can choose the wrong order."], "caution": "Some of these results are doubtful; see the notes after them.", "structure": {"cell": {"a": 5.932, "b": 7.815, "c": 7.982}, "sites": [["Fe", "2a", 0, 0, 0], ["Fe", "2a", 0, 0, 0.4954], ["Fe", "2b", 0.5, 0, 0.5004], ["Fe", "4c", 0.2489, 0, 0.2538], ["Fe", "4d", 0, 0.2469, 0.7523], ["Fe", "4e", 0.5, 0.2449, 0.7528], ["Fe", "8f", 0.2504, 0.249, 0.0018], ["Si", "2b", 0.5, 0, 0.0182], ["Si", "4c", 0.243, 0, 0.7369]], "relaxed_in": "r²SCAN", "starting_structure": "a calculated one from the Alexandria database"}, "values": {"sites": {"Fe1": {"Vzz_1e21_V_per_m2": -5.71, "asymmetry": 0.6, "Vzz_axis": "along b"}, "Fe2": {"Vzz_1e21_V_per_m2": -1.88, "asymmetry": 0.09, "Vzz_axis": "along b"}, "Fe3": {"Vzz_1e21_V_per_m2": -2.22, "asymmetry": 0.66, "Vzz_axis": "along b"}, "Fe4": {"Vzz_1e21_V_per_m2": 1.97, "asymmetry": 0.08, "Vzz_axis": "at 19° to its shortest bond (to Si)"}, "Fe5": {"Vzz_1e21_V_per_m2": -2.86, "asymmetry": 0.22, "Vzz_axis": "at 89° to its shortest bond (to Si)"}, "Fe6": {"Vzz_1e21_V_per_m2": 4.28, "asymmetry": 0.48, "Vzz_axis": "at 47° to its shortest bond (to Si)"}, "Fe7": {"Vzz_1e21_V_per_m2": 3.79, "asymmetry": 0.53, "Vzz_axis": "at 40° to its shortest bond (to Si)"}, "Si1": {"Vzz_1e21_V_per_m2": -1.85, "asymmetry": 0.8}, "Si2": {"Vzz_1e21_V_per_m2": -1.9, "asymmetry": 0.84}}}, "ground_state": {"method": "r²SCAN", "program": "dft", "energy_above_hull_meV_per_atom": 57, "magnetic_order": "ferromagnetic"}, "notes_on_the_results": {"notes": ["By Löwdin's projections, Fe1's d orbitals hold 6.76 electrons, and dxy + dx²−y² − (dxz + dyz)/2 − dz² is −0.14, with z along the axis of Vzz; Fe6's d orbitals hold 6.83 electrons, and dxy + dx²−y² − (dxz + dyz)/2 − dz² is +0.08, with z along the axis of Vzz; Fe7's d orbitals hold 6.80 electrons, and dxy + dx²−y² − (dxz + dyz)/2 − dz² is +0.08, with z along the axis of Vzz. These counts move charge from anions to cations, so they compare only between sites with like neighbours, and to about 0.03 electron. A positive imbalance makes Vzz more positive, but uneven p orbitals, which aren't counted, often outweigh it.", "At Si1 and Si2, a coarser mesh of k-points may change the gradient by up to a quarter, or by 0.04 × 10²¹ V/m² where it is small.", "Where the asymmetry is near 1, Vzz's sign and axis say little.", "The remaining notes are on the crystal's structure and ground state.", "Another structure of this formula, one built by analogy in space group Pm-3m, lies 40 meV per atom below the crystal."]}, "run_times": {"this_property": ["r²SCAN single point with electric field gradients, 2 runs (16 atoms, spin-polarised): 1.8 min (500 k-points) and 4.2 min (1,008 k-points) on 16 vCPUs (AMD EPYC).", "r²SCAN single point (16 atoms, 500 k-points, spin-polarised): 2.1 min on 16 vCPUs (AMD EPYC).", "Together these used 2.2 vCPU-hours."]}}